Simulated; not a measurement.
{"formula": "Ta4Nb5Au", "space_group": "P4/mmm", "property": "optical response and colour of a metal", "method": {"name": "r²SCAN", "program": "dft", "known_error": "In our tests on 21 metals, its reflectance near 633 nm missed the measured one by 4 percentage points in the median, but by 19 to 28 in copper, TiN and AuAl₂, and in an earlier test by 38 in VN."}, "notes": ["The spectrum is that of independent particles, without local fields or spin–orbit coupling. The free electrons' damping isn't calculated, but taken as 0.1 eV. The transitions between bands are smeared by 0.1 eV, and their lifetimes, which would smooth peaks and dips, are left out.", "A reflectance is a flat surface's at normal incidence, and the colour is that of its mirror reflection in daylight. They and ε are means over polarisations. The film is free-standing and has that mean ε, and the sunlight is AM1.5G. The sphere is far smaller than the wavelength, and a value for a range is a mean over photon energy.", "The lowest plasmon is taken as the first energy at which ε₁ rises through zero with an ε₂ under 2, or under 5 if that zero is sharp. The strongest peak of energy loss can lie far higher. Over 8 eV ε₁ often grazes zero, so the plasmon can be many eV wide, and another zero could have counted. Its energy hasn't been tested against measurement."], "structure": {"cell": {"a": 3.327, "c": 16.235}, "sites": [["Ta", "2g", 0, 0, 0.0998], ["Ta", "2g", 0, 0, 0.3026], ["Nb", "1c", 0.5, 0.5, 0], ["Nb", "2h", 0.5, 0.5, 0.204], ["Nb", "2h", 0.5, 0.5, 0.3981], ["Au", "1b", 0, 0, 0.5]], "relaxed_in": "r²SCAN", "starting_structure": "a calculated one from the Alexandria database"}, "values": {"unscreened_plasma_energy_of_free_electrons_eV": 5.6, "least_unscreened_plasma_energy_over_polarisations_eV": 4.51, "polarisation_of_plasmon_and_onset": "across c", "lowest_plasmon_eV": 20.24, "interband_onset_eV": null, "reflectance_percent": {"450 nm": 49, "550 nm": 55, "633 nm": 62, "650 nm": 64}, "permittivity_at_633_nm": {"ε1": -8.1, "ε2": 18}, "interband_ε2": {"0.5 eV": 126, "0.75 eV": 68, "1 eV": 41, "1.25 eV": 34, "1.5 eV": 22, "2 eV": 18, "3 eV": 16, "5 eV": 16}, "plasmonic_quality_−ε1/ε2_at_633_nm": 0.44, "colour_CIELAB": {"L*": 79, "a*": 4, "b*": 7, "C*": 8}, "sunlight_absorbed_by_an_opaque_piece_percent": 33, "daylight_through_a_10_nm_film_percent": 26, "width_of_hyperbolic_range_eV": 0.0, "absorption_of_a_small_sphere_in_water_um2_per_um3": {"400 to 700 nm": 15, "700 to 1350 nm": 3.8}, "mean_interband_ε2_from_800_to_2500_nm": 51}, "ground_state": {"method": "r²SCAN", "program": "dft", "energy_above_hull_meV_per_atom": 47, "magnetic_order": "none"}, "notes_on_the_results": {"notes": ["The free electrons' plasma energy is 5.60 eV (6.1 across c and 4.5 along c). The plasmon is given for light polarised across c, where the crystal conducts best. That polarisation's ε₁ first rises through zero at 2.41 eV, but with an ε₂ of 15 that is too damped to count as a plasmon. The lowest zero that is sharp, or has little loss, is the plasmon at 20.24 eV.", "For light polarised across c, the ε₂ of the transitions between bands is already over 1 at 0.3 eV, the lowest energy that is looked at, so no onset is given. A clear window, in which it stays under 1 just above the plasmon, is looked for only where the plasmon lies under 5 eV.", "The absorption of a small sphere of it in water has no strong, clear peak between 0.5 and 5 eV, but rises to 34 μm² per μm³ by 5 eV. The sphere's plasmon needs ε₁ near −3.5 and a small ε₂.", "From 2.41 eV to 3.43 eV, ε₁ is negative for one polarisation and positive for another, and that is the widest of several such stretches. But to count as hyperbolic it has to be larger in size than ε₂ in both, and no such range is 0.05 eV wide. Within that stretch it comes nearest at 2.67 eV, where ε is 1.9 + 16i across c and −1.8 + 14i along c."]}, "run_times": {"this_property": ["r²SCAN single point with independent-particle optics (10 atoms, 324 k-points, 162-point k-mesh for the optics, 170 bands, k·p interpolation between the k-points): 85 s on 4 vCPUs (AMD EPYC)."]}}